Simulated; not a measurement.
{"formula": "K2PbUO6", "space_group": "Fm-3m", "property": "Bader charges", "method": {"name": "r²SCAN, with Bader's analysis of the density", "program": "our DFT code", "known_error": "In our tests on over 100 crystals, our DFT code's and VASP's mean charges of an element differed by 0.01 e in the median, and by about 0.3 e at most, in perchlorates, where our DFT code's match a calculation with all the electrons."}, "notes": ["A Bader charge is not an oxidation state: in a salt it's usually smaller, and in an alloy it also counts how the atoms share the space.", "Our own script averages the atoms' charges, and gives any maximum of the density on a bond between two like atoms of a non-metal or metalloid to those atoms.", "The values leave out spin–orbit coupling.", "The remaining notes are on the crystal's structure and ground state.", "Where empty 5f levels set the gap, that in r²SCAN can be far narrower than a hybrid functional's, and we haven't tested it against measurement.", "With spin–orbit coupling a gap in r²SCAN is usually too narrow, so it needn't be nearer the real one than the gap without."], "structure": {"cell": {"a": 8.482}, "sites": [["K", "8c", 0.25, 0.25, 0.25], ["Pb", "4a", 0, 0, 0], ["U", "4b", 0.5, 0.5, 0.5], ["O", "24e", 0.2561, 0, 0]], "relaxed_in": "r²SCAN", "starting_structure": "a calculated one from the Alexandria database"}, "values": {"mean_charges_e": {"K": 0.86, "Pb": 2.17, "U": 2.99, "O": -1.15}, "mean_basin_volumes_Å3": {"K": 17.9, "Pb": 13.7, "U": 13.9, "O": 14.8}}, "ground_state": {"method": "r²SCAN", "program": "our DFT code", "energy_above_hull_meV_per_atom": 0, "magnetic_order": "none"}, "run_times": {"this_property": ["Our DFT code, r²SCAN single point with Bader charges (10 atoms, 7×7×7 k-mesh): 13 s on 4 vCPUs (Intel Xeon)."]}}